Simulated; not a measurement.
{"formula": "KCu2Se2", "space_group": "I4/mmm", "property": "optical response and colour of a metal", "method": {"name": "r²SCAN", "program": "dft", "known_error": "In our tests on 21 metals, its reflectance near 633 nm missed the measured one by 4 percentage points in the median, but by 19 to 28 in copper, TiN and AuAl₂, and in an earlier test by 38 in VN."}, "notes": ["The spectrum is that of independent particles, without local fields or spin–orbit coupling. The free electrons' damping isn't calculated, but taken as 0.1 eV. The transitions between bands are smeared by 0.1 eV, and their lifetimes, which would smooth peaks and dips, are left out.", "A reflectance is a flat surface's at normal incidence, and the colour is that of its mirror reflection in daylight. They and ε are means over polarisations. The film is free-standing and has that mean ε, and the sunlight is AM1.5G. The sphere is far smaller than the wavelength, and a value for a range is a mean over photon energy. The dip is the lowest clear local minimum from 390 to 750 nm, and its place is only rough.", "r²SCAN puts the filled d bands of Cu too high, so any transitions from them begin too low, in a true metal by some tenths of an eV.", "The lowest plasmon is taken as the first energy at which ε₁ rises through zero with an ε₂ under 2, or under 5 if that zero is sharp. The strongest peak of energy loss can lie far higher."], "structure": {"cell": {"a": 3.916, "c": 13.97}, "sites": [["K", "2a", 0, 0, 0], ["Cu", "4d", 0, 0.5, 0.25], ["Se", "4e", 0, 0, 0.3555]], "relaxed_in": "r²SCAN", "starting_structure": "a measured one from the Crystallography Open Database"}, "values": {"unscreened_plasma_energy_of_free_electrons_eV": 2.65, "least_unscreened_plasma_energy_over_polarisations_eV": 1.2, "polarisation_of_plasmon_and_onset": "across c", "lowest_plasmon_eV": 1.53, "interband_onset_eV": null, "width_of_clear_window_above_plasmon_eV": 0.43, "reflectance_percent": {"450 nm": 10, "550 nm": 20, "633 nm": 13, "650 nm": 12}, "permittivity_at_633_nm": {"ε1": 4.3, "ε2": 1.1}, "dip_in_reflectance": {"wavelength_nm": 460, "reflectance_percent": 9}, "interband_ε2": {"0.5 eV": 14, "0.75 eV": 5.5, "1 eV": 2.0, "1.25 eV": 0.67, "1.5 eV": 0.31, "2 eV": 1.1, "3 eV": 0.39, "5 eV": 6.8}, "colour_CIELAB": {"L*": 50, "a*": -15, "b*": 14, "C*": 20}, "sunlight_absorbed_by_an_opaque_piece_percent": 68, "daylight_through_a_10_nm_film_percent": 76, "width_of_hyperbolic_range_eV": 0.42, "absorption_of_a_small_sphere_in_water_um2_per_um3": {"400 to 700 nm": 6.8, "700 to 1350 nm": 19}, "mean_interband_ε2_from_800_to_2500_nm": 3.6}, "ground_state": {"method": "r²SCAN", "program": "dft", "energy_above_hull_meV_per_atom": 0, "magnetic_order": "none"}, "notes_on_the_results": {"notes": ["The free electrons' plasma energy is 2.65 eV (3.1 across c and 1.2 along c). The plasmon is given for light polarised across c, where the crystal conducts best. With the transitions between bands, the lowest plasmon lies at 1.53 eV, where that polarisation's ε₁ rises through zero and ε₂, with the free electrons' part, is 0.35. By axis, the lowest plasmons are: 1.53 eV across c and none under 8 eV (a zero at 0.61 eV is too damped) along c.", "Up to 8 eV, the mean ε₂ of the transitions between bands has local peaks of 3.0 at 2.3 eV, 4.5 at 3.7 eV and 7.4 at 5.2 eV. For light polarised across c, the ε₂ of the transitions between bands is already over 1 at 0.3 eV, the lowest energy that is looked at, so no onset is given. But it falls under 1 higher up. Counting only energies below 5 eV, it stays there longest from 2.65 eV, and that stretch ends at 3.80 eV. It stays under 1 from the plasmon up to 1.96 eV, which is a clear window of 0.43 eV.", "At 633 nm, depending on the polarisation, it reflects 12% across c and 15% along c, a contrast of 3 points.", "Between 0.5 and 5 eV, a small sphere of it in water absorbs with its most prominent peak at 1.27 eV, where its cross-section for each volume is 133 μm² per μm³ and ε is −3.5 + 0.68i for the polarisation that absorbs most. The sphere's plasmon needs ε₁ near −3.5 and a small ε₂.", "From 1.07 eV to 1.49 eV the crystal is hyperbolic: ε₁ is negative for one polarisation and positive for another, and in both larger in size than ε₂. The loss matters least at 1.39 eV, where ε is −1.6 + 0.47i across c and 3.7 + 1.1i along c. Its lower end is set by the positive ε₁, and just beyond it ε is 2.4 + 2.5i along c. Its upper end is set by the negative ε₁, and just beyond it ε is −0.30 + 0.37i across c.", "The remaining notes are on the crystal's structure and ground state.", "The crystal's relaxation began in space group Fmmm with 5 atoms in the primitive cell, and ended within 0.03 Å of the higher symmetry of space group I4/mmm."]}, "run_times": {"this_property": ["r²SCAN single point with independent-particle optics (5 atoms, 576 k-points, 31 empty bands): 4.4 min on 4 vCPUs (AMD EPYC)."]}}